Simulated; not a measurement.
{"formula": "Cu3Pt3Te8", "space_group": "R-3m", "property": "plasma frequency and Fermi velocity", "method": {"name": "r²SCAN+rVV10", "program": "The DFT code and BoltzTraP2 26.3.1", "known_error": "In our tests on 28 metals, its plasma frequencies missed the measured ones by 13% in the median and were mostly too high, most of all in the magnets Fe and FeSn, at 1.7 and 2.6 times the measured."}, "notes": ["BoltzTraP2 interpolated the bands from 489 irreducible k-points. The sums over the Fermi surface are at 300 K, without spin–orbit coupling. The plasma frequency is Drude's, unscreened. All electrons are taken to have one mean free path λ, which isn't calculated. Correlations that make electrons heavier are left out."], "values": {"plasma_frequency_eV": 2.78, "rms_fermi_velocity_1e5_m_per_s": 3.68, "resistivity_times_mean_free_path_1e-16_ohm_m2": 25.6, "lowest_plasma_frequency_eV": 2.48, "highest_plasma_frequency_eV": 2.92, "resistivity_times_mean_free_path_along_best_axis_1e-16_ohm_m2": 23.9, "resistivity_times_mean_free_path_along_worst_axis_1e-16_ohm_m2": 29.7}, "structure": {"cell": {"a": 7.947, "c": 18.743}, "sites": [["Cu", "3a", 0, 0, 0], ["Cu", "6c", 0, 0, 0.3845], ["Pt", "9d", 0.5, 0, 0.5], ["Te", "6c", 0, 0, 0.242], ["Te", "18h", 0.155, 0.845, 0.0854]], "relaxed_in": "r²SCAN+rVV10", "starting_structure": "a calculated one from the Alexandria database"}, "ground_state": {"method": "r²SCAN+rVV10", "program": "dft", "energy_above_hull_meV_per_atom": 66, "magnetic_order": "none"}, "notes_on_the_results": {"notes": ["The plasma frequency is 2.92 eV in the ab plane and 2.48 along c, with a root mean square of 2.78. On their own k-mesh, these sums have 0.53 states per eV and atom at the Fermi level.", "The resistivity times λ is 23.9 × 10⁻¹⁶ Ω m² in the ab plane and 29.7 along c, with a harmonic mean of 25.6."]}, "run_times": {"this_property": ["r²SCAN+rVV10 single point with band energies, 7 runs (14 atoms, 5×5×5 k-mesh): from 10 s (bands at 32 k-points) to 1.7 min (bands at 489 k-points) on 16 vCPUs (Intel Xeon), summing to 5.2 min.", "BoltzTraP2, band interpolation and Boltzmann transport, 4 runs (14 atoms, 8 bands): from 3 s (32 irreducible k-points) to 5 s (489 irreducible k-points) on 4 vCPUs (AMD EPYC), summing to 14 s.", "Together these used 83 vCPU-minutes."]}}